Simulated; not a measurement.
{"formula": "Mg4Ir2InSi", "space_group": "P-6m2", "property": "optical response and colour of a metal", "method": {"name": "r²SCAN", "program": "dft", "known_error": "In our tests on 21 metals, its reflectance near 633 nm missed the measured one by 4 percentage points in the median, but by 19 to 28 in copper, TiN and AuAl₂, and in an earlier test by 38 in VN."}, "notes": ["The spectrum is that of independent particles, without local fields or spin–orbit coupling. The free electrons' damping isn't calculated, but taken as 0.1 eV. The transitions between bands are smeared by 0.1 eV, and their lifetimes, which would smooth peaks and dips, are left out.", "A reflectance is a flat surface's at normal incidence, and the colour is that of its mirror reflection in daylight. They and ε are means over polarisations. The film is free-standing and has that mean ε, and the sunlight is AM1.5G. The sphere is far smaller than the wavelength, and a value for a range is a mean over photon energy.", "The lowest plasmon is taken as the first energy at which ε₁ rises through zero with an ε₂ under 2, or under 5 if that zero is sharp. The strongest peak of energy loss can lie far higher. Over 8 eV ε₁ often grazes zero, so the plasmon can be many eV wide, and another zero could have counted. Its energy hasn't been tested against measurement."], "structure": {"cell": {"a": 4.398, "c": 8.602}, "sites": [["Mg", "2g", 0, 0, 0.3342], ["Mg", "2h", "1/3", "2/3", 0.1736], ["Ir", "1a", 0, 0, 0], ["Ir", "1d", "1/3", "2/3", 0.5], ["In", "1e", "2/3", "1/3", 0], ["Si", "1f", "2/3", "1/3", 0.5]], "relaxed_in": "r²SCAN", "starting_structure": "a calculated one from the Open Quantum Materials Database"}, "values": {"unscreened_plasma_energy_of_free_electrons_eV": 4.86, "least_unscreened_plasma_energy_over_polarisations_eV": 2.85, "polarisation_of_plasmon_and_onset": "across c", "lowest_plasmon_eV": 14.49, "interband_onset_eV": null, "reflectance_percent": {"450 nm": 44, "550 nm": 50, "633 nm": 56, "650 nm": 56}, "permittivity_at_633_nm": {"ε1": -2.3, "ε2": 16}, "interband_ε2": {"0.5 eV": 20, "0.75 eV": 18, "1 eV": 22, "1.25 eV": 13, "1.5 eV": 14, "2 eV": 15, "3 eV": 7.4, "5 eV": 8.9}, "plasmonic_quality_−ε1/ε2_at_633_nm": 0.15, "colour_CIELAB": {"L*": 76, "a*": 6, "b*": 7, "C*": 10}, "sunlight_absorbed_by_an_opaque_piece_percent": 46, "daylight_through_a_10_nm_film_percent": 37, "width_of_hyperbolic_range_eV": 0.0, "absorption_of_a_small_sphere_in_water_um2_per_um3": {"400 to 700 nm": 20, "700 to 1350 nm": 6.6}, "mean_interband_ε2_from_800_to_2500_nm": 17}, "ground_state": {"method": "r²SCAN", "program": "dft", "energy_above_hull_meV_per_atom": 98, "magnetic_order": "none"}, "notes_on_the_results": {"notes": ["The free electrons' plasma energy is 4.86 eV (5.6 across c and 2.8 along c). The plasmon is given for light polarised across c, where the crystal conducts best. That polarisation's ε₁ first rises through zero at 3.64 eV, but with an ε₂ of 6.0 that is too damped to count as a plasmon. The lowest zero that is sharp, or has little loss, is the plasmon at 14.49 eV.", "Up to 8 eV, the mean ε₂ of the transitions between bands has local peaks of 10 at 4.3 eV and 7.7 at 6.5 eV. For light polarised across c, the ε₂ of the transitions between bands is already over 1 at 0.3 eV, the lowest energy that is looked at, so no onset is given. A clear window, in which it stays under 1 just above the plasmon, is looked for only where the plasmon lies under 5 eV.", "At 633 nm, by axis, ε is −9.0 + 17i across c and 11 + 14i along c. Depending on the polarisation, it reflects 63% across c and 42% along c, a contrast of 21 points.", "Between 0.5 and 5 eV, a small sphere of it in water absorbs with its most prominent peak at 3.56 eV, where its cross-section for each volume is 39 μm² per μm³ and ε is −0.72 + 6.3i for the polarisation that absorbs most. By 5 eV that cross-section has risen further, to 52. The sphere's plasmon needs ε₁ near −3.5 and a small ε₂.", "From 1.14 eV to 3.63 eV, ε₁ is negative for one polarisation and positive for another, and that is the widest of several such stretches. But to count as hyperbolic it has to be larger in size than ε₂ in both, and no such range is 0.05 eV wide. Within that stretch it comes nearest at 1.30 eV, where ε is −12 + 18i across c and 3.6 + 4.9i along c."]}, "run_times": {"this_property": ["r²SCAN single point with independent-particle optics (8 atoms, 500 k-points, 100 bands, k·p interpolation between the k-points): 48 s on 4 vCPUs (AMD EPYC)."]}}